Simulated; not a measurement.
{"formula": "YPd5Si2", "space_group": "Immm", "property": "electric field gradients and quadrupole couplings", "method": {"name": "r²SCAN", "program": "our DFT code", "known_error": "In our tests on 74 crystals, 83 quadrupole couplings of various elements lay typically 10% from the measured ones, and within 25% four times in five, though small ones can be far off."}, "notes": ["The gradients are for atoms at rest. Vzz is the tensor's principal value of largest size. A coupling is the size of eQVzz/h, for the isotope's tabulated quadrupole moment Q (Stone, IAEA, INDC(NDS)-0833, 2021). A site's number counts its element's sites in the structure's order."], "caution": "Some of these results are doubtful; see the notes after them.", "structure": {"cell": {"a": 3.838, "b": 7.011, "c": 9.702}, "sites": [["Y", "2a", 0, 0, 0], ["Pd", "2d", 0.5, 0, 0.5], ["Pd", "8l", 0, 0.1982, 0.3503], ["Si", "4j", 0.5, 0, 0.2545]], "relaxed_in": "r²SCAN", "starting_structure": "a calculated one from the Alexandria database"}, "values": {"sites": {"Y": {"Vzz_1e21_V_per_m2": -4.24, "asymmetry": 0.64}, "Pd1": {"Vzz_1e21_V_per_m2": -3.34, "asymmetry": 0.56, "Vzz_axis": "along a", "isotope": "105Pd", "quadrupole_coupling_size_MHz": 53.3, "highest_NQR_line_MHz": 15.2}, "Pd2": {"Vzz_1e21_V_per_m2": -2.84, "asymmetry": 0.54, "Vzz_axis": "at 23° to its shortest bond (to Si)", "isotope": "105Pd", "quadrupole_coupling_size_MHz": 45.3, "highest_NQR_line_MHz": 12.9}, "Si": {"Vzz_1e21_V_per_m2": 3.02, "asymmetry": 0.01}}}, "ground_state": {"method": "r²SCAN", "program": "our DFT code", "energy_above_hull_meV_per_atom": 65, "magnetic_order": "none"}, "notes_on_the_results": {"notes": ["By Löwdin's projections, Pd1's d orbitals hold 9.31 electrons, and dxy + dx²−y² − (dxz + dyz)/2 − dz² is −0.03, with z along the axis of Vzz; Pd2's d orbitals hold 9.29 electrons, and dxy + dx²−y² − (dxz + dyz)/2 − dz² is +0.04, with z along the axis of Vzz. These counts move charge from anions to cations, so they compare only between sites with like neighbours, and to about 0.03 electron. A positive imbalance makes Vzz more positive, but uneven p orbitals, which aren't counted, often outweigh it.", "The gradient at Pd1 and Pd2 is what is left of large parts that cancel. In our repeats of gradients over 0.3 × 10²¹ V/m² that passed our other checks, our DFT code's and VASP's sizes differed by over a quarter at 3 of 36 sites of Pd and 12 of 55 of Pt.", "At Y and Si, a coarser mesh of k-points may change the gradient by up to a quarter, or by 0.04 × 10²¹ V/m² where it is small."]}, "run_times": {"this_property": ["Our DFT code, r²SCAN single point with electric field gradients, 2 runs (8 atoms): 12 s (1,728 k-points) and 24 s (3,456 k-points) on 16 vCPUs (AMD EPYC).", "Our DFT code, r²SCAN single point (8 atoms, 675 k-points): 32 s on 4 vCPUs (AMD EPYC).", "Together these used 12 vCPU-minutes."]}}